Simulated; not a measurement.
{"formula": "Tl3USn2S6", "space_group": "C2/m", "property": "magnetic ground state among collinear orders", "method": {"name": "r²SCAN+rVV10", "program": "dft", "known_error": "On compounds of Ce, Yb and the actinides in our tests, it told rightly whether a magnet has a net moment or is an antiferromagnet in 29 of 41, and gave moments to 30 of 43 that have no magnetic order. Its competing phases and elements may have used any of our builds. Put on one zero, their energies agreed within 0.13 meV per atom in nine of ten, but about one magnetic run in fifty ended in another state."}, "notes": ["The moments are spins alone, and a site's is that within a sphere whose radius is about 0.4 of its atom's shortest bond.", "A label such as S1 counts that element's sites, in the structure's order.", "The values with spin–orbit coupling rest on a further run, with no atom moved and the spins started along c. All the others leave it out. A small change in an actinide's spin doesn't show that the coupling matters little.", "A partly filled 5f shell has several states in r²SCAN, and a calculation can end in one that is up to 0.1 eV per atom above the lowest, with another gap and another ranking of the magnetic orders.", "The moments on uranium are the spins alone, without the orbital moment, which opposes the spin and is usually as large or larger. The real moments on uranium, and their order, may be quite different, or they may vanish.", "r²SCAN puts the filled 5f levels of uranium too high and the empty ones too low, so the real gap may be much wider than r²SCAN's.", "With spin–orbit coupling a gap in r²SCAN+rVV10 is usually too narrow, so it needn't be nearer the real one than the gap without."], "caution": "Some of these results are doubtful; see the notes after them.", "values": {"magnetic_order": "antiferromagnetic", "kind_of_order_is_decided_in_this_method": true, "net_moment_μB_per_formula_unit": 0.0, "site_moments_μB": {"U": [1.24, -1.24], "S1": [0.04, -0.04], "S2": [0.05, -0.05]}, "with_spin_orbit": {"sizes_of_spin_moments_μB": {"U": 1.12}}, "without_it_on_the_same_k_points": {"sizes_of_spin_moments_μB": {"U": 1.24}}, "list_of_orders": [{"order": "the ground state's order (spins opposed in none of the U–U pairs at 7.13 Å and all at 7.56 Å)", "energy_meV_per_magnetic_atom": -2.7}, {"order": "spins opposed in all of the U–U pairs at 7.13 Å and all at 7.56 Å", "energy_meV_per_magnetic_atom": -2.7}, {"order": "spins opposed in half of the U–U pairs at 7.13 Å and none at 7.56 Å", "energy_meV_per_magnetic_atom": -2.6}, {"order": "spins opposed in half of the U–U pairs at 7.13 Å and all at 7.56 Å", "energy_meV_per_magnetic_atom": -2.0}, {"order": "parallel spins", "energy_meV_per_magnetic_atom": 0}]}, "structure": {"cell": {"a": 7.189, "b": 12.301, "c": 7.562, "beta": 107.83}, "sites": [["Tl", "2a", 0, 0, 0], ["Tl", "4g", 0, 0.3283, 0], ["U", "2d", 0, 0.5, 0.5], ["Sn", "4h", 0, 0.1671, 0.5], ["S", "4i", 0.2658, 0, 0.7113], ["S", "8j", 0.2192, 0.3454, 0.6987]], "relaxed_in": "r²SCAN+rVV10", "starting_structure": "a calculated one from the Alexandria database"}, "ground_state": {"method": "r²SCAN+rVV10", "program": "dft", "energy_above_hull_meV_per_atom": 5}, "notes_on_the_results": {"notes": ["By their coarse meshes of k-points, the list's energies can be several meV off.", "Spins are parallel out to 7.19 Å, and opposed in all of the U–U pairs at 7.56 Å and in all at 8.69 Å. The spins form alternating (001) layers, 7.2 Å apart. With its spins parallel, the net moment is 1.00 μB per formula unit, which counts the spin outside the spheres too.", "This is the lowest state found from seven collinear starts. The list's distances and energies, per U, are from rougher runs with fewer k-points, on the structure relaxed from parallel spins. With the two compared states relaxed and with the full k-points, this state lies 2.3 meV per U below parallel spins. The list leaves out further states, from −1.9 up."]}}